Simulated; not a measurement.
{"series": "Capture at the (-3/-4) level of C on a cation's site, in several hosts", "what_changes": "the host", "about": "These values are gathered from the members' own records, and the series may have further members that aren't given here. A pair of members is compared in the methods that have both. The methods disagree on it if two put it in opposite orders, each by more than any stated margin, and it's otherwise too close to tell if one is within that margin. Signs are counted likewise. A percentage is null where the mean size is within the margin. Agreement between methods doesn't show that they're right.", "quantities": [{"quantity": "the level above the valence band, in eV", "methods_and_checks": ["DFT, in supercells of 120 to 224 sites, with the screened hybrid HSE06, r²SCAN with 1/ε∞ of exact exchange (DD-r²SCAN), the middle-range hybrid HISS and plain r²SCAN. Each has its own band edges and its own curves, along the line between the two charges' minima. A small v is a vacancy. HSE06's levels passed their lab check, missing 55 measured ones, mostly in Si, Ge and GaN, by 0.13 eV on average (10% of the gap), while HISS's and r²SCAN's failed it. HSE06's differences within a host missed by 0.14 eV, nearly their own mean size, its only three in oxides were about 0.4 eV too shallow, and no gate oxide or silicon nitride was checked."], "members": [{"member": "C_La in hexagonal La₂O₃", "note": "Its own record has further notes. The search for starts, in HSE06 or r²SCAN, met a state well under its own lowest C_La(-4), at this charge or another, in which the host had rearranged further or another defect had formed. That state wasn't taken as a start.", "HSE06": 4.27, "DD-r²SCAN": 4.85, "HISS": 4.97, "r²SCAN": 3.55}, {"member": "C_Si in β-Si₃N₄", "note": "-3 is never the stable charge. Its own record has further notes. In C_Si(-4), C has left its site.", "HSE06": 5.36, "DD-r²SCAN": 6.01, "HISS": 5.95, "r²SCAN": 4.75}], "agreement": {"margin": 0.03, "all methods": {"on_each_member's_sign": {"agree": 2, "disagree": 0}, "on_each_pair's_order": {"agree": 1, "disagree": 0}}, "DD-r²SCAN against HSE06": {"on_each_member's_sign": {"agree": 2, "disagree": 0}, "on_each_pair's_order": {"agree": 1, "disagree": 0}, "mean_difference": 0.615, "mean_absolute_difference_as_percent_of_the_mean_size": 12.8, "mean_absolute_difference_in_changes_between_members_as_percent_of_their_mean_size": 6.4}, "HISS against HSE06": {"on_each_member's_sign": {"agree": 2, "disagree": 0}, "on_each_pair's_order": {"agree": 1, "disagree": 0}, "mean_difference": 0.645, "mean_absolute_difference_as_percent_of_the_mean_size": 13.4, "mean_absolute_difference_in_changes_between_members_as_percent_of_their_mean_size": 10.1}, "r²SCAN against HSE06": {"on_each_member's_sign": {"agree": 2, "disagree": 0}, "on_each_pair's_order": {"agree": 1, "disagree": 0}, "mean_difference": -0.665, "mean_absolute_difference_as_percent_of_the_mean_size": 13.8, "mean_absolute_difference_in_changes_between_members_as_percent_of_their_mean_size": 10.1}}}, {"quantity": "the mean of the two charges' relaxation energies, in eV", "methods_and_checks": ["DFT, in supercells of 120 to 224 sites, with the screened hybrid HSE06, r²SCAN with 1/ε∞ of exact exchange (DD-r²SCAN), the middle-range hybrid HISS and plain r²SCAN. Each has its own band edges and its own curves, along the line between the two charges' minima. A small v is a vacancy. These missed their lab check: 20 in HSE06, mostly in GaN, were too large by 0.17 eV on average (53% of their mean), as an offset and not a factor, though changes within a host were good to 28%."], "members": [{"member": "C_La in hexagonal La₂O₃", "note": "Its own record has further notes.", "HSE06": 1.03, "DD-r²SCAN": 1.06, "HISS": 1.09, "r²SCAN": 0.94}, {"member": "C_Si in β-Si₃N₄", "note": "-3 is never the stable charge. Its own record has further notes. In C_Si(-4), C has left its site.", "HSE06": 1.96, "DD-r²SCAN": 2.12, "HISS": 2.15, "r²SCAN": 1.88}], "agreement": {"margin": 0.03, "all methods": {"on_each_member's_sign": {"agree": 2, "disagree": 0}, "on_each_pair's_order": {"agree": 1, "disagree": 0}}, "DD-r²SCAN against HSE06": {"on_each_member's_sign": {"agree": 2, "disagree": 0}, "on_each_pair's_order": {"agree": 1, "disagree": 0}, "mean_difference": 0.095, "mean_absolute_difference_as_percent_of_the_mean_size": 6.4, "mean_absolute_difference_in_changes_between_members_as_percent_of_their_mean_size": 14.0}, "HISS against HSE06": {"on_each_member's_sign": {"agree": 2, "disagree": 0}, "on_each_pair's_order": {"agree": 1, "disagree": 0}, "mean_difference": 0.125, "mean_absolute_difference_as_percent_of_the_mean_size": 8.4, "mean_absolute_difference_in_changes_between_members_as_percent_of_their_mean_size": 14.0}, "r²SCAN against HSE06": {"on_each_member's_sign": {"agree": 2, "disagree": 0}, "on_each_pair's_order": {"agree": 1, "disagree": 0}, "mean_difference": -0.085, "mean_absolute_difference_as_percent_of_the_mean_size": 5.7, "mean_absolute_difference_in_changes_between_members_as_percent_of_their_mean_size": 1.1}}}, {"quantity": "the classical barrier to capturing an electron, in eV, where the level is in the gap and the curves give one under 2.5", "methods_and_checks": ["DFT, in supercells of 120 to 224 sites, with the screened hybrid HSE06, r²SCAN with 1/ε∞ of exact exchange (DD-r²SCAN), the middle-range hybrid HISS and plain r²SCAN. Each has its own band edges and its own curves, along the line between the two charges' minima. A small v is a vacancy. These missed their lab check: half of 16 in HSE06 were 0.12 to 2.3 eV where the measured activation energy is under 0.09, so a high one doesn't show that the real capture is slow."], "members": [{"member": "C_La in hexagonal La₂O₃", "note": "Its own record has further notes. DD-r²SCAN's rests on an extended curve.", "HSE06": 0.0, "DD-r²SCAN": 0.01, "HISS": 0.01, "r²SCAN": 0.02}, {"member": "C_Si in β-Si₃N₄", "note": "-3 is never the stable charge. Its own record has further notes. In C_Si(-4), C has left its site."}]}]}